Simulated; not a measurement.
{"formula": "BaMnH9", "space_group": "P6_3/mmc", "property": "band gap", "method": {"name": "HSE06, without phonons or spin–orbit coupling, but for the values that name the coupling", "program": "dft", "known_error": "In our tests on eight compounds of Cr, Fe, Co or Ni without moments, HSE06's gap was always wider than the measured one, by 0.5 to 2.3 eV, about as much as it lay above plain r²SCAN's."}, "notes": ["HSE06's band edges were sought on its k-mesh, at points where the ground state's bands lie at or near their edges, and where its own levels pointed to a narrower gap. So a place that symmetry doesn't fix is usually taken from those bands, and is only rough.", "Coordinates of k are in the reciprocal axes of the conventional cell."], "values": {"band_gap_eV": 4.32, "gap_type": "indirect", "valence_top_at": "near k = (0.42, 0, 0)", "conduction_bottom_at": "Γ", "least_direct_gap_eV": 4.57, "least_direct_gap_at": "near k = (0.21, 0, 0)", "band_gap_with_spin_orbit_eV": 4.32}, "structure": {"cell": {"a": 5.026, "c": 9.345}, "sites": [["Ba", "2a", 0, 0, 0], ["Mn", "2c", "1/3", "2/3", 0.25], ["H", "6h", 0.1605, 0.321, 0.25], ["H", "12k", 0.4614, 0.9228, 0.1362]], "relaxed_in": "r²SCAN", "starting_structure": "a guess, made by putting other elements into another crystal's structure, and relaxing or resizing it with learned potentials"}, "ground_state": {"method": "r²SCAN", "program": "dft", "energy_above_hull_meV_per_atom": 25, "band_gap_eV": 3.46, "magnetic_order": "none"}, "notes_on_the_results": {"notes": ["Spin–orbit coupling doesn't change the gap in r²SCAN on this structure, and so is taken not to change HSE06's."]}, "run_times": {"this_property": ["HSE06 single point with band energies (22 atoms, 32 k-points, bands at 5 k-points): 7 s on 16 vCPUs (AMD EPYC).", "r²SCAN+SOC single point with band energies (22 atoms, 75 k-points, with a search for the band edges over many further k-points): 9 s on 16 vCPUs (Intel Xeon).", "Together these used 4.3 vCPU-minutes.", "Of these, the runs added for a study of the band edges with spin–orbit coupling (methods run: r²SCAN+SOC) used 2.4 vCPU-minutes.", "A calculation may also rest on runs that weren't added for it."]}}